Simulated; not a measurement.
{"formula": "InN", "space_group": "P6_3mc", "property": "the optical frequencies, with the atoms that move in each", "method": {"name": "lattice dynamics at Γ, starting from the crystal as relaxed in MS2", "program": "VASP 6.6.1", "run_in": "MS2", "as_run": ["VASP calculated the vibrations at Γ from displacements in MS2, for the relaxed crystal."], "in_general": "The harmonic frequencies at the zone centre of the primitive cell are calculated in the ground state's own method and magnetic order, for a metal or an insulator. They leave out the longitudinal shift, anharmonicity and the rest of the zone, so they can't show that a crystal is stable. Against 15 or more crystals' measurements, r²SCAN's and HSE06's highest frequency was typically 2 or 3% off, more if soft. Our DFT code gives the force constants, or VASP the forces on displaced atoms, from which our own scripts take them. The scripts impose the crystal's symmetry and the acoustic sum rule, and find the modes."}, "notes": ["VASP calculated the vibrations at Γ from displacements in MS2, for the relaxed crystal."], "values": {"lowest_optical_vibration_at_Γ_in_cm⁻¹": 82, "highest_vibration_at_Γ_without_the_longitudinal_shift_in_cm⁻¹": 564}, "structure": {"cell": {"a": 3.546, "c": 5.723}, "sites": [["In", "2b", "1/3", "2/3", 0], ["N", "2b", "1/3", "2/3", 0.3792]], "relaxed_in": "MS2", "starting_structure": "a measured one from the Crystallography Open Database"}, "notes_on_the_results": {"notes": ["Optical vibrations at Γ in cm⁻¹, each with the element that has the largest share of its kinetic energy: 82 (×2, 92% In), 218 (99% In), 444 (89% N), 469 (×2, 89% N), 483 (×2, 92% N), 564 (99% N).", "Each element's frequency in cm⁻¹, if one of its atoms moved in every primitive cell, all in step, with the other atoms held, as a root mean square over sites and directions: In 168 and N 467. That leaves out the forces between an atom and its own copies, the nearest 3.5 Å away, so an atom that moved alone could be far faster. The root mean square of all the frequencies at Γ, with the three acoustic ones as zero, is 351 cm⁻¹."]}, "run_times": {"this_calculation": ["VASP, MS2 forces in one displaced cell for Γ phonons, 4 runs (4 atoms, 4,332 k-points): 4.4 to 8.7 min each on 16 vCPUs (AMD EPYC), summing to 24 min."]}}